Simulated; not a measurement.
{"step": "CH3CH2OH* → CH3CHOH* + H*", "covered_by": "PF3*, 3 in the cell, or 2.9 a nm²", "face": "Ru(0001)", "about": "Part of a network of reactions for the thermal atomic layer deposition of Ru on itself. The slab was cut from the crystal at rev-vdW-DF2's lattice (a = 2.711, c = 4.276 Å), and is 6.4 Å thick, with its lowest 50% of atoms held. In rev-vdW-DF2's tests of this slab with Cl, CO and an adatom, a finer k-mesh than the energies' moved an energy of adsorption by up to 0.01 eV (0.5%), a wider cell (where the site was the same) by 0.01 eV (0.6%), and more held layers by 0.07 eV (3.3%), where the percentages are of those energies' mean size.", "method": "Plane-wave PAW DFT in our DFT code. rev-vdW-DF2 made the structures and vibrations, from starts that learned potentials proposed, and r²SCAN+rVV10, optB88-vdW and RPBE are single points on those structures. optB88-vdW is close kin to rev-vdW-DF2, so their agreement shows little. RPBE has no dispersion, so it binds large fragments too weakly, to the slab and to each other. A star marks what is adsorbed. Energies are electronic, with no zero-point energy unless they say so. PET-MAD ran with D3 dispersion. The slab is Ru64, with its lowest 32 atoms held, in a cell of 1.02 nm² by 25 Å, with a dipole correction. Its k-mesh is 2×2 shifted for structures and 3×3 shifted for energies, which are extrapolated from a Gaussian smearing of 0.2 eV. Each energy had a search for lower electronic states. rev-vdW-DF2's also tested for a magnet, and the other methods have spin only where it found one. In a bond or a structure the slab's atoms are marked (s) and the layer's (l), and z is from the slab's highest atom under the layer alone. Atoms count as bonded within 1.22 times the sum of their covalent radii plus 0.1 Å, and hollows of different stacking aren't told apart. Wavenumbers are with the slab held still, so by the reduced mass the stretch of a bond to one of its atoms is too low, by up to about half where that atom is much the lighter. The layer is held still too, so the stretch of a heavy atom's bond to one of its light atoms can be several times too low. The layer's copies are spectators, and whatever the equation names is added to them. Every structure has that same count, which stay whole on the slab but are arranged anew, and its energy is taken against the layer alone, as its own search arranged it, which needn't be the lowest way. What is added can squeeze the spectators into the rest of a small cell, which can cost more than on a wide face at this coverage. Only a metal atom that is added, bare or in a complex, may bond to spectators, and not if one of its ligands is their like. Any other bond to one counts as another species, and so as another step. Whether such a layer would form, or last at a process's temperature, isn't tested here. Each reactant and product is at its lowest found, in a cell of its own with the whole layer.", "the_layer_alone_in_rev-vdW-DF2": {"copies_by_their_bonds": {"P to 1 Ru": 3}}, "search": "The learned potential PET-MAD began 18 scans and 40 guesses with the bonds half made, tried tops in 112 further arrangements of the spectators, and refined the lowest. DFT tried 3 of its lowest paths, and a lower one may exist. Moves between sites, of the spectators too, are taken to be faster than the step.", "known_errors": ["Against 15 barriers of small molecules on Ru, Rh, Ir and NiAl, derived from measurements (three are those of functionals that match molecular beams, one of them RPBE), the mean absolute error was 0.41 eV (46% of the mean size) in rev-vdW-DF2, 0.50 (55%) in r²SCAN+rVV10, 0.35 (39%) in optB88-vdW and 0.16 (18%) in RPBE. On average rev-vdW-DF2 put the 7 from the gas 0.56 eV (77%) too low, the 5 splittings on the surface 0.29 eV (31%) too low and the 3 recombinations 0.28 eV (22%) too high. In rev-vdW-DF2, 29 differences between them of over 0.2 eV (0.87 on average) were 58% off, and 86% had the right sign. So rev-vdW-DF2 missed our pass mark (0.2 eV and 25%, with differences under 50% off and 85% right in sign). RPBE met it. Trends between faces are barely tested. No measured case had a halogen, a precursor or a large ligand, or was on Mo or a silicide.", "That check is of clean faces. Among spectators only two values were checked, water's binding among O on Ru and CO's barrier to burning among O on Rh (with 0.44 of a layer, against the measured 0.5), and the mean absolute error was 0.18 eV (20% of the mean size) in rev-vdW-DF2, 0.33 (37%) in r²SCAN+rVV10, 0.18 (21%) in optB88-vdW and 0.27 (30%) in RPBE. These are too few for a pass.", "A lower arrangement may exist. A fragment that is no step's reactant has seldom had such a start.", "Of 161 random states and tops on covered faces, a search twice as long from another seed found one lower by over 0.1 eV for 29 (18%), by 1.12 eV at most, and only a higher one for 25. It found one for 1 of the 2 that had none.", "In 14 random cases with no spin in the narrower cells, VASP's r²SCAN+rVV10 gave the saddles' heights over their two ends within 0.008 eV of this program's on average (1.0% of their mean size), and 0.04 eV at worst."], "outcome": "The top is a saddle that was converged on DFT's forces, with a negative curvature along its mode. DFT relaxations from its two sides gave the structures before and after it. Those could stop at 0.05 eV/Å, so either may be a shelf and no true minimum.", "top_above_the_reactants_eV": {"covered": {"rev-vdW-DF2": 0.69, "r²SCAN+rVV10": 0.74, "optB88-vdW": 0.82, "RPBE": 0.85, "range": "0.16 eV, 21% of their mean size (0.13 eV without RPBE)"}, "clean": {"rev-vdW-DF2": 0.63, "r²SCAN+rVV10": 0.63, "optB88-vdW": 0.75, "RPBE": 0.83}}, "top_above_the_free_molecule_eV": {"covered": {"rev-vdW-DF2": -0.32, "r²SCAN+rVV10": -0.45, "optB88-vdW": -0.3, "RPBE": 0.82, "range": "1.27 eV, 269% of their mean size (0.15 eV without RPBE)", "signs": "differ, but only by RPBE's"}, "clean": {"rev-vdW-DF2": -0.2, "r²SCAN+rVV10": -0.39, "optB88-vdW": -0.12, "RPBE": 0.8}}, "top_above_the_products_eV": {"covered": {"rev-vdW-DF2": 0.79, "r²SCAN+rVV10": 0.85, "optB88-vdW": 0.76, "RPBE": 0.68, "range": "0.17 eV, 22% of their mean size (0.09 eV without RPBE)"}, "clean": {"rev-vdW-DF2": 0.86, "r²SCAN+rVV10": 0.94, "optB88-vdW": 0.82, "RPBE": 0.73}}, "reaction_energy_eV": {"covered": {"rev-vdW-DF2": -0.1, "r²SCAN+rVV10": -0.11, "optB88-vdW": 0.06, "RPBE": 0.17, "range": "0.28 eV, 255% of their mean size (0.17 eV without RPBE)", "signs": "differ"}, "clean": {"rev-vdW-DF2": -0.22, "r²SCAN+rVV10": -0.31, "optB88-vdW": -0.07, "RPBE": 0.09}}, "rise_of_the_top_from_the_clean_face_eV": {"rev-vdW-DF2": -0.12, "r²SCAN+rVV10": -0.06, "optB88-vdW": -0.18, "RPBE": 0.02, "range": "0.20 eV, of values near zero (0.12 eV without RPBE)", "signs": "too near zero to tell"}, "rates": {"about": "By transition-state theory, at kT/h over the highest in free energy of the top and the two sides, with no tunnelling, diffusion or count of equivalent paths. Where two fragments meet, a constant is per site, and is to be multiplied by both coverages. The adsorbate's atoms vibrate harmonically on a rigid slab, with imaginary modes and those under 50 cm⁻¹ raised to that, which understates the entropy of what is loosely bound. They leave out the layer's own vibrations and the entropy of its arrangements.", "°C": [200, 300, 400], "forward": {"rev-vdW-DF2_zero_point_change_to_the_top_eV": -0.17, "rev-vdW-DF2_prefactor_over_the_top_at_300_°C_per_s": "2.4e+12", "log10_rate_constant_per_s": {"rev-vdW-DF2": [6.8, 7.8, 8.5], "r²SCAN+rVV10": [6.2, 7.3, 8.1], "optB88-vdW": [5.5, 6.7, 7.6], "RPBE": [5.1, 6.4, 7.3], "range": [1.7, 1.4, 1.2], "range_without_RPBE": [1.3, 1.1, 0.9]}}, "backward": {"rev-vdW-DF2_zero_point_change_to_the_top_eV": 0.01, "rev-vdW-DF2_prefactor_over_the_top_at_300_°C_per_s": "1.7e+13", "log10_rate_constant_per_s": {"rev-vdW-DF2": [4.7, 6.2, 7.3], "r²SCAN+rVV10": [4.0, 5.6, 6.8], "optB88-vdW": [5.0, 6.5, 7.5], "RPBE": [5.8, 7.2, 8.1], "range": [1.8, 1.6, 1.3], "range_without_RPBE": [1.0, 0.9, 0.7]}}, "from_the_gas": {"about": "Of an ideal gas that is trapped at every collision, and then either leaves or takes this step, on 15 sites a nm². It assumes a free way to where the path begins, which may be a ready hole in the layer, so the real chance may be orders of magnitude lower.", "collisions_per_site_and_s_at_10_Pa": [12000.0, 11000.0, 10000.0], "log10_chance_per_collision_if_the_way_in_is_free": {"rev-vdW-DF2": [-0.3, -0.8, -1.2], "r²SCAN+rVV10": [0.0, -0.1, -0.4], "optB88-vdW": [-0.4, -0.9, -1.3], "RPBE": [-12.2, -10.7, -9.6], "range": [12.2, 10.6, 9.2], "range_without_RPBE": [0.4, 0.8, 0.9]}}}, "in_rev-vdW-DF2": {"apart": {"CH3CH2OH*": "O to 1 Ru", "CH3CHOH*": "C to 2 Ru; H to 1 Ru; O to 1 Ru", "H*": "H to 3 Ru"}, "along_the_path": {"before": {"eV_against_the_top_on_the_structures_mesh": -0.63, "parting_C5–H7_Å": 1.11, "bonded": "O to 1 Ru"}, "top": {"eV_against_the_top_on_the_structures_mesh": 0.0, "parting_C5–H7_Å": 1.54, "bonded": "C to 1 Ru; H to 1 Ru; O to 1 Ru"}, "after": {"eV_against_the_top_on_the_structures_mesh": -0.82, "parting_C5–H7_Å": 2.71, "bonded": "C to 2 Ru; H to 1 Ru; H to 3 Ru; O to 1 Ru"}}, "at_the_top": {"bonds_to_the_slab_Å": {"C5–Ru(s)": [2.33], "H7–Ru(s)": [1.71], "O8–Ru(s)": [2.29]}, "own_bonds_Å": {"C1–H2": 1.1, "C1–H3": 1.1, "C1–H4": 1.1, "C1–C5": 1.51, "C5–H6": 1.1, "C5–O8": 1.44, "O8–H9": 0.98}, "bader_charge_e": -0.04, "bader_charges_e": {"C1": 0.02, "H2": 0.04, "H3": 0.03, "H4": 0.03, "C5": 0.29, "H6": 0.07, "H7": -0.06, "O8": -1.05, "H9": 0.59}, "work_function_eV": {"the_layer_alone": 5.68, "with_it": 5.09}, "wavenumbers_cm-1": "956i 75 110 135 215 250 252 356 455 515 570 796 909 1013 1039 1085 1231 1320 1355 1427 1433 1746 2932 2961 3001 3019 3528", "to_the_nearest_spectators_Å": ["H9–F(l) 2.28", "H9–F(l) 2.41", "H6–F(l) 3.03"], "structure_Å": "C1 0.00 0.00 3.38; H2 0.40 1.02 3.38; H3 -0.56 -0.16 4.31; H4 0.85 -0.70 3.35; C5 -0.93 -0.16 2.19; H6 -1.75 0.56 2.24; H7 0.28 -0.24 1.24; O8 -1.54 -1.46 2.13; H9 -0.92 -2.14 2.47; Ru(s) -0.62 0.41 -0.05; Ru(s) -1.95 -1.92 -0.08; F(l) 0.95 -3.35 2.97; F(l) -2.06 -4.19 3.04; F(l) -4.66 0.21 2.99"}}, "doubts": ["The barrier to getting through the layer from the gas has no estimate here, and may be what limits this step."], "run_times": ["a search for a fragment's layers with the learned potential PET-MAD (96 atoms): 1,696 s on 16 vCPUs (AMD EPYC).", "anneals by molecular dynamics, and relaxations with a learned potential, and not DFT (76 atoms): 89 s on one shared H100.", "relaxations with a learned potential, and not DFT (76 atoms): 2 s on one shared H100.", "rev-vdW-DF2 relaxation of a slab in our DFT code, 4 runs (76 atoms): 71 to 138 s each on 16 vCPUs (AMD EPYC).", "rev-vdW-DF2 single point on a slab in our DFT code, with a search for lower electronic states, 4 runs (76 to 85 atoms): 37 to 675 s each on 16 vCPUs (AMD EPYC, Intel Xeon).", "a search for a fragment's poses with the learned potential PET-MAD (73 atoms): 153 s on 16 vCPUs (AMD EPYC).", "a search for a step's saddles with the learned potential PET-MAD, 2 runs (73 to 85 atoms): 851 to 1,308 s each on 16 vCPUs (AMD EPYC, Intel Xeon).", "a search for a fragment's poses among spectators with the learned potential PET-MAD (85 atoms): 427 s on 16 vCPUs (AMD EPYC).", "rev-vdW-DF2 search for a saddle and its ends in our DFT code, with the learned potential PET-MAD choosing the steps (85 atoms): 1,120 s on 16 vCPUs (Intel Xeon).", "r²SCAN+rVV10 single point on a slab in our DFT code, with a search for lower electronic states, 2 runs (76 to 85 atoms): 176 to 238 s each on 16 vCPUs (AMD EPYC, Intel Xeon).", "optB88-vdW single point on a slab in our DFT code, with a search for lower electronic states, 2 runs (76 to 85 atoms): 54 to 113 s each on 16 vCPUs (AMD EPYC, Intel Xeon).", "RPBE single point on a slab in our DFT code, with a search for lower electronic states, 2 runs (76 to 85 atoms): 43 to 98 s each on 16 vCPUs (AMD EPYC, Intel Xeon).", "rev-vdW-DF2 force constants of an adsorbate by finite differences in our DFT code, 2 runs (85 atoms): 444 to 775 s each on 16 vCPUs (AMD EPYC, Intel Xeon)."]}